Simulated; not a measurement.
{"formula": "LaRh3Sn2", "space_group": "P6mm", "property": "electric field gradients and quadrupole couplings", "method": {"name": "r²SCAN", "program": "dft", "known_error": "In our tests on 74 crystals, 83 quadrupole couplings of various elements lay typically 10% from the measured ones, and within 25% four times in five, though small ones can be far off."}, "notes": ["The gradients are for atoms at rest. Vzz is the tensor's principal value of largest size. A coupling is the size of eQVzz/h, for the isotope's tabulated quadrupole moment Q (Stone, IAEA, INDC(NDS)-0833, 2021).", "Spin–orbit coupling is left out, which can move the gradients at and beside Sn. In our tests it moved some heavy elements' by next to nothing, and Bi's in Bi₂Se₃ by over half."], "caution": "Some of these results are doubtful; see the notes after them.", "structure": {"cell": {"a": 5.789, "c": 4.201}, "sites": [["La", "1a", 0, 0, 0], ["Rh", "3c", 0.5, 0, 0.2147], ["Sn", "2b", "1/3", "2/3", 0.708]], "relaxed_in": "r²SCAN", "starting_structure": "a guess, made by putting other elements into another crystal's structure, and relaxing or resizing it with learned potentials"}, "values": {"sites": {"La": {"Vzz_1e21_V_per_m2": 19.2, "asymmetry": 0.0, "Vzz_axis": "along c", "isotope": "139La", "quadrupole_coupling_size_MHz": 95.5, "highest_NQR_line_MHz": 20.5}, "Rh": {"Vzz_1e21_V_per_m2": -4.74, "asymmetry": 0.75}, "Sn": {"Vzz_1e21_V_per_m2": -17.9, "asymmetry": 0.0}}}, "ground_state": {"method": "r²SCAN", "program": "dft", "energy_above_hull_meV_per_atom": 0, "magnetic_order": "none"}, "notes_on_the_results": {"notes": ["At Rh and Sn, a coarser mesh of k-points may change the gradient by up to a quarter, or by 0.04 × 10²¹ V/m² where it is small.", "The remaining notes are on the crystal's structure and ground state.", "The crystal's relaxation moved far from the starting structure."]}, "run_times": {"this_property": ["r²SCAN single point with electric field gradients, 2 runs (6 atoms): 30 s (1,815 k-points) and 58 s (3,920 k-points) on 4 vCPUs (AMD EPYC)."]}}